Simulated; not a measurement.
{"formula": "Ti2AlN", "space_group": "P6_3/mmc", "property": "the elastic constants, and the bulk, shear and Young's moduli", "method": {"name": "small strains, starting from the crystal as relaxed in BLYP", "program": "our DFT code", "run_in": "BLYP", "as_run": ["Our DFT code strained the relaxed crystal, in BLYP."], "in_general": "The cell is strained slightly along each independent direction, its atoms are relaxed, and the elastic constants are read from the stresses, in the ground state's own method and magnetic order. The moduli are Hill's means for a dense polycrystal at 0 K. They say how a perfect crystal gives at first, and nothing of when it yields or breaks. Our DFT code, VASP or ABINIT gives the forces and stresses, and our own scripts fit the constants to them. Outside our DFT code they also relax the atoms, and they correct VASP's stress for its cutoff."}, "notes": ["Our DFT code strained the relaxed crystal, in BLYP."], "values": {"bulk_modulus_in_GPa": 141, "shear_modulus_in_GPa": 105, "Young's_modulus_in_GPa": 252}, "structure": {"cell": {"a": 3.037, "c": 13.683}, "sites": [["Ti", "4f", "1/3", "2/3", 0.5855], ["Al", "2c", "1/3", "2/3", 0.25], ["N", "2a", 0, 0, 0]], "relaxed_in": "BLYP", "starting_structure": "a calculated one from the Materials Project"}, "notes_on_the_results": {"notes": ["Elastic constants in GPa (atoms relaxed under strains of about 2%, x along a and y in the plane of a and b): C₁₁ = 277, C₁₂ = 61.1, C₁₃ = 83.7, C₃₃ = 259, C₄₄ = 112.", "A polycrystal, by Hill's mean: bulk modulus 141 GPa, shear modulus 105 GPa, Young's modulus 252 GPa, Poisson's ratio 0.20."]}, "run_times": {"this_calculation": ["Our DFT code, BLYP relaxation in a fixed cell for the elastic constants, 4 runs (8 atoms, 2,420 k-points): from 5 s (3 steps) to 42 s (4 steps) on 16 vCPUs, summing to 77 s."]}}